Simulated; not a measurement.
{"property": "adsorption energy", "adsorbate": "AsH3", "adsorbate_name": "arsine", "adsorbate_formula": "H3As", "surface": "bare Pt(111)", "series": ["Adsorption of the hydrides of Ge, As, Se and Br on bare Pt(111), changing the element", "Adsorption of AsH3 on the close-packed faces of bare metals, changing the metal"], "definition": "The energy of the slab with one adsorbate, less those of the relaxed clean slab and the free adsorbate, so that a negative one means binding. It has no zero-point, thermal or spin–orbit term.", "method": "Plane-wave PAW DFT, with a dipole correction and Gaussian smearing of 0.2 eV, extrapolated to none. r²SCAN+rVV10 relaxed the slabs at a cutoff of 570 eV with a Γ-centred 3×3 mesh. rev-vdW-DF2, vdW-DF2 and RPBE each relaxed the lowest structure and its references again, with no search of its own (so a looser form may be lower in it) and with the slab scaled to its own lattice, at 510 eV (570 for vdW-DF2). The free adsorbate is in a box, at Γ with 0.01 eV of smearing. The DFT code's cutoffs are the middle of a smooth edge, and its single points have its search for lower electronic states. The slab's runs have no spin.", "slab": "The slab was cut from the bulk crystal, with 4 atomic layers. The lowest 2 are held at the bulk's places. Its cell has 64 Pt, and one adsorbate on one side, which is 0.94 per nm².", "search": "The learned potential PET-MAD with D3 and another learned potential proposed poses from 208 starts and 48 further moves. DFT took a few steps in 11 trials, and went on to relax 6. The search was for the whole molecule, and didn't look for its reactions, whose products may lie much lower. Starts were put in contact, so a barrier may lie between the gas and a structure here.", "known_errors": "Against 16 measured energies of NH₃ and small organic molecules on Cu, Ag, Au and Pt, r²SCAN+rVV10 failed our check. It missed them by 0.22 eV on average (31% of their mean), always binding too strongly, and changes between like cases by 0.22 eV (42%). The other methods' errors in the energies were 11% in rev-vdW-DF2, 34% in vdW-DF2 and 55% in RPBE (4 cases). None of those adsorbates had As. Against the RPA on its own structures, on Cu, Ru, Mo and TiN, r²SCAN+rVV10 bound molecules more strongly by 0.42 eV on average (44%, in 38 cases), and atoms and radicals by 0.45 eV (12%, in 17). rev-vdW-DF2 did so by 21% and 13%. In 70 random cases, two searches that were at least as thorough as this one differed by over 0.05 eV in five (by up to 1.2 eV, or about 50%), and in a sixth only one of them found a minimum with the molecule whole. So a lower structure is missed in a few per cent or more. In 25 cases, 1.3 to 2 times the area moved the energy by 0.02 eV on average (1%), and 0.19 at most. On ten metallic faces two more held layers moved CO's and O's energies by 0.06 eV on average (2%), and by 0.13 at most.", "notes": ["The energies here count from the unsheared slab, with the crystal's own stacking."], "adsorption_energy_eV": {"r²SCAN+rVV10": -1.59, "rev-vdW-DF2": -1.33, "vdW-DF2": -0.88, "RPBE": -0.78}, "agreement": "The 4 functionals agree on the sign. They span 0.81 eV, or 51% of r²SCAN+rVV10's value.", "lower_product_from_another_start": {"about": "So in r²SCAN+rVV10 the whole adsorbate is at best metastable. The barrier to this wasn't calculated and may be high, and other products may lie lower.", "binding": "It is split into As (bonded to the surface's Pt) and 3 × H (bonded to the surface's Pt). Within the adsorbate 3 As–H bonds opened.", "energy_from_the_same_zero_eV": {"r²SCAN+rVV10": -4.17, "rev-vdW-DF2": -3.73, "vdW-DF2": -2.64, "RPBE": -2.97}}, "log10_of_the_desorption_rate_per_s": {"about": "Only an estimate, which takes the binding energy for the barrier. Its prefactor of 1e15 per second is assumed, and could be off by two or three powers of ten. Each 0.1 eV of error in the energy is about another, and r²SCAN+rVV10 mostly binds too strongly, so the true rate is probably higher, and may lie outside the range. A reaction may come first.", "150 °C": {"r²SCAN+rVV10": -4, "range_over_the_functionals": [-4, 6]}, "300 °C": {"r²SCAN+rVV10": 1, "range_over_the_functionals": [1, 8]}}, "in_r²SCAN+rVV10": {"geometry": {"about": "A bond here is a distance within 0.4 Å of the sum of two covalent radii, or 0.3 Å with H.", "binding": "Its As is bonded to 1 Pt of the surface.", "bonds_to_the_surface": {"adsorbate As (which had bonds to 3 H) to surface Pt": {"ang": [2.33], "bond_index_ICOBI": [0.56]}}, "height_of_its_lowest_As_over_the_outermost_Pt_ang": 2.43, "its_most_changed_bonds_free_and_adsorbed_ang": {"As–H": [[1.516, 1.5], [1.516, 1.5], [1.516, 1.5]]}, "angles_free_and_adsorbed_deg": {"at its bonded As": [[91.4, 91.4, 91.5], [100.9, 101.0, 101.0]]}, "largest_move_in_the_slab_but_for_H_ang": {"Pt": 0.11}, "shortest_distance_to_its_periodic_images_ang": 8.86}, "parts_of_the_energy_eV": {"straining_the_slab": 0.07, "straining_the_adsorbate": 0.16, "joining_the_two_in_those_shapes": -1.82}, "rVV10's_term_within_the_whole_eV": -0.28, "bader_charges_e": {"net_on_the_adsorbate's_atoms": 0.47, "at_its_closest_bonds_before_and_after": {"adsorbate As (which had bonds to 3 H)": [0.75, 1.06], "surface Pt": [-0.05, -0.14]}}, "dipole_of_the_free_adsorbate_debye": 0.24, "work_function_clean_and_covered_eV": [5.82, 4.81], "d_band_centre_of_the_clean_site_from_the_fermi_level_eV": {"Pt": -2.36}, "vibrations": {"about": "Harmonic and unscaled. The slab is fixed but for atoms bonded to the adsorbate (unless 6.5 or more times as heavy as their partner), so some modes are partly the slab's. The zero-point change is with all of it fixed. The adsorbed list has only modes with over 12% of their kinetic energy on the adsorbate. Modes against the surface are rough, and those under 100 cm⁻¹ aren't listed.", "free_per_cm": [2204, 2204, 2187, 1021, 1020, 929], "adsorbed_per_cm": [2261, 2260, 2241, 984, 984, 861, 472, 472, 247], "change_of_zero_point_energy_on_adsorption_eV": 0.08}, "other_relaxed_structures": [{"binding": "Its As is bonded to 3 Pt of the surface, in a hollow with no atom of the next layer beneath it.", "closest_bonds": ["adsorbate As (which had bonds to 3 H) to surface Pt, 2.59 Å", "adsorbate As (which had bonds to 3 H) to surface Pt, 2.62 Å"], "energy_from_the_same_zero_eV": -1.31}], "structure": {"about": "In Å, from the slab's nearest atom, with z along the outward normal.", "cell_ang": [[11.102, 0.0, 0.0], [-5.551, 9.615, 0.0], [0.0, 0.0, 24.0]], "adsorbate": ["As 0.00 0.00 2.33", "H 0.98 0.91 3.01", "H -1.28 0.40 3.01", "H 0.29 -1.30 3.01"], "nearest_atoms_of_the_slab": ["Pt 0.00 0.00 0.00", "Pt -2.81 0.00 -0.12", "Pt 1.40 2.43 -0.12", "Pt 1.40 -2.43 -0.12", "Pt -1.41 2.43 -0.11", "Pt -1.40 -2.43 -0.11", "Pt 2.81 0.00 -0.11", "Pt -4.17 2.41 -0.11", "Pt 0.00 -4.81 -0.11", "Pt 4.17 2.41 -0.11"]}}, "as_the_other_functionals_relaxed_it": {"rev-vdW-DF2": {"lattice_longer_by_percent": 0.7, "bond_from_its_As_to_Pt_ang": 2.36}, "vdW-DF2": {"lattice_longer_by_percent": 4.9, "bond_from_its_As_to_Pt_ang": 2.44}, "RPBE": {"lattice_longer_by_percent": 1.7, "bond_from_its_As_to_Pt_ang": 2.38}}, "orbital_levels_from_the_vacuum_eV": {"about": "An empty level within 1.2 eV of the vacuum is left out.", "r²SCAN+rVV10": {"free_adsorbate": {"highest_filled": -7.06}}}, "runs_below": "They are those on the slab with its adsorbate, and any that ran out of memory. The references' had like inputs, and are left out with their warnings. The first steps were stopped after six on purpose, which the DFT code can call a failure.", "run_times": ["relaxations with a learned potential, and not DFT (68 atoms): 18 s on one shared H100.", "search for poses with the learned potential PET-MAD-S 1.6.0 and D3 (68 atoms): 915 s on 16 vCPUs (AMD EPYC).", "r²SCAN+rVV10 first steps from several poses in the DFT code, 3 runs (68 atoms): 778 to 1,707 s each on 8 vCPUs (AMD EPYC).", "r²SCAN+rVV10 relaxation, 2 runs (68 atoms): 288 to 361 s each on 8 vCPUs (AMD EPYC, Intel Xeon).", "r²SCAN+rVV10 forces at displaced structures, for vibrations, in the DFT code (68 atoms): 4,187 s on 8 vCPUs (AMD EPYC).", "r²SCAN+rVV10 single point, 4 runs (68 atoms): 362 to 1,478 s each on 8 vCPUs (AMD EPYC, Intel Xeon).", "rev-vdW-DF2 relaxation, 2 runs (68 atoms): 262 to 380 s each on 8 vCPUs (AMD EPYC, Intel Xeon).", "rev-vdW-DF2 single point, 2 runs (68 atoms): 223 to 287 s each on 8 vCPUs (Intel Xeon).", "vdW-DF2 relaxation, 2 runs (68 atoms): 249 to 342 s each on 8 vCPUs (AMD EPYC, Intel Xeon).", "vdW-DF2 single point, 2 runs (68 atoms): 112 to 120 s each on 8 vCPUs (AMD EPYC).", "RPBE relaxation, 2 runs (68 atoms): 134 to 196 s each on 8 vCPUs (AMD EPYC).", "RPBE single point, 2 runs (68 atoms): 113 to 294 s each on 8 vCPUs (Intel Xeon)."]}